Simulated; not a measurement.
{"formula": "BaMoO4", "space_group": "I4_1/a", "property": "the elastic constants, and the bulk, shear and Young's moduli", "method": {"name": "small strains, starting from the crystal as relaxed in PBEsol", "program": "our DFT code", "run_in": "PBEsol", "as_run": ["Our DFT code strained the relaxed crystal, in PBEsol."], "in_general": "The cell is strained slightly along each independent direction, its atoms are relaxed, and the elastic constants are read from the stresses, in the ground state's own method and magnetic order. The moduli are Hill's means for a dense polycrystal at 0 K. They say how a perfect crystal gives at first, and nothing of when it yields or breaks. Our DFT code, VASP or ABINIT gives the forces and stresses, and our own scripts fit the constants to them. Outside our DFT code they also relax the atoms, and they correct VASP's stress for its cutoff."}, "notes": ["Our DFT code strained the relaxed crystal, in PBEsol."], "structure": {"origin_choice": 2, "cell": {"a": 5.574, "c": 12.637}, "sites": [["Ba", "4a", 0, 0.25, 0.125], ["Mo", "4b", 0, 0.25, 0.625], ["O", "16f", 0.1238, 0.0167, 0.7033]], "relaxed_in": "PBEsol", "starting_structure": "a measured one from the Crystallography Open Database"}, "values": {"bulk_modulus_in_GPa": 63, "shear_modulus_in_GPa": 25, "Young's_modulus_in_GPa": 66}, "notes_on_the_results": {"notes": ["Elastic constants in GPa (atoms relaxed under strains of about 1%, x along a and y in the plane of a and b): C₁₁ = 97.1, C₁₂ = 56.9, C₁₃ = 45.3, C₃₃ = 84.6, C₄₄ = 27.5, C₆₆ = 33.8, C₁₆ = −10.8.", "A polycrystal, by Hill's mean: bulk modulus 63.3 GPa, shear modulus 25.1 GPa, Young's modulus 66.4 GPa, Poisson's ratio 0.33."]}, "run_times": {"this_calculation": ["Our DFT code, PBEsol relaxation in a fixed cell for the elastic constants, 4 runs (12 atoms, 128 k-points): from 10 s to 26 s (both of those: 6 steps) on 16 vCPUs (AMD EPYC), summing to 62 s.", "Our DFT code, PBEsol relaxation in a fixed cell for the elastic constants (12 atoms, 128 k-points, 1 step): 4 s on 4 vCPUs (AMD EPYC).", "Together these used 17 vCPU-minutes."]}}